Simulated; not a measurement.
{"formula": "Sr2NbMoO6", "space_group": "C2/m", "property": "a calculation that gave no result", "of": {"calculation": "magnetocrystalline anisotropy", "settings": {"functional": "r2SCAN", "self-consistent": false}}, "method": {"name": "magnetocrystalline anisotropy, for the crystal as relaxed in r²SCAN+U (U = 2.7 eV on Mo)", "program": "dft"}, "notes": ["The remaining notes are on the crystal's structure and ground state.", "A non-collinear magnetic order, of which none was calculated, may be lower.", "The gap in r²SCAN+U may be too narrow, but a U on Mo or W can also open a gap in a crystal that is really a metal.", "r²SCAN+U can choose the wrong magnetic order, or give one to a crystal that really has none."], "caution": "The crystal's structure or ground state is in some doubt; see the notes after the results.", "structure": {"cell": {"a": 9.859, "b": 5.691, "c": 5.743, "beta": 125.45}, "sites": [["Sr", "4i", 0.25, 0, 0.7558], ["Nb", "2a", 0, 0, 0], ["Mo", "2d", 0, 0.5, 0.5], ["O", "4i", 0.2423, 0, 0.3087], ["O", "8j", 0.0356, 0.2443, 0.7937]], "relaxed_in": "r²SCAN+U (U = 2.7 eV on Mo)", "starting_structure": "a calculated one, made by putting other elements into a structure from the Materials Project or the Crystallography Open Database and relaxing it with the learned potential PET-OMat"}, "ground_state": {"method": "r²SCAN+U", "program": "dft", "energy_above_hull_meV_per_atom": 0, "magnetic_order": "antiferromagnetic"}, "notes_on_the_results": {"notes": ["The anisotropy is not settled, since second variation couldn't be solved, and self-consistent runs alone aren't made for an order of so low a symmetry. The finest k-mesh has 60 points, with a smearing of 0.05 eV.", "The remaining notes are on the crystal's structure and ground state.", "The lowest calculated mixture of competing phases rests on the fitted energy of Mo, with which that metal's compounds are usually off by 0.1 eV for each of its atoms, and seldom by over 0.3. Alloys and other metal-rich compounds of Mo are left out in r²SCAN+U, and one of them might lower the mixture.", "In its magnetic order, a distortion shifts atoms by up to 0.04 Å, which is averaged out in the structure that is given."]}, "run_times": {"this_calculation": ["r²SCAN single point with force-theorem magnetic anisotropy, stopped by an error (20 atoms, 32 k-points, spin-polarised): 38 s on 16 vCPUs (AMD EPYC).", "r²SCAN single point, 2 runs (20 atoms, spin-polarised): 18 s (32 k-points) and 23 s (60 k-points) on 16 vCPUs (AMD EPYC).", "pymatgen, Ewald sums of magnetic dipoles: 1 s on 4 vCPUs (AMD EPYC).", "Together these used 21 vCPU-minutes."]}}